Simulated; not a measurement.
{"formula": "BiAs3S6", "space_group": "P2_1/m", "property": "surface energy and band edges", "of": {"face": "(1 0 -2)", "termination": "Bi, with S at 0.13 Å beneath it as cut"}, "method": {"name": "r²SCAN+rVV10 on a slab, with HSE06 for the band edges that are marked so", "program": "dft", "known_error": "In our tests on ten faces, ionisation energies were on average 0.4 eV off in HSE06 and 0.8 in r²SCAN, and up to 1.1 and 1.7 too low (MgO), and seven faces' affinities 0.3 and 0.4 eV off on average, and up to 0.9 and 1.2; the surface energy is untested."}, "notes": ["Layers, chains or molecules can stay where the learned potential left them, with forces under the limit, so the outer atoms' moves are unsure.", "The cut breaks 2.5 Bi–S (2.94 Å) bonds per nm², for the two new faces together.", "The slab is bare and stoichiometric. A learned potential (PET-OMat) chose its cut and starting positions, from which r²SCAN+rVV10 relaxed it, with its middle held. A reconstruction may have been missed."], "caution": "The crystal's structure or ground state is in some doubt; see the notes after the results.", "structure": {"cell": {"a": 11.305, "b": 3.684, "c": 11.521, "beta": 108.84}, "sites": [["Bi", "2e", 0.1751, 0.25, 0.0098], ["As", "2e", 0.3634, 0.25, 0.4468], ["As", "2e", 0.6052, 0.25, 0.1347], ["As", "2e", 0.9177, 0.25, 0.6611], ["S", "2e", 0.1402, 0.25, 0.4805], ["S", "2e", 0.2471, 0.25, 0.8016], ["S", "2e", 0.5612, 0.25, 0.4012], ["S", "2e", 0.603, 0.25, 0.9392], ["S", "2e", 0.7458, 0.25, 0.7227], ["S", "2e", 0.9775, 0.25, 0.1246]], "relaxed_in": "r²SCAN+rVV10", "starting_structure": "a calculated one from the Alexandria database", "slab": {"atoms": 60, "thickness_A": 17.0, "surface_cell": {"a": 3.68, "b": 21.81, "gamma": 90.0}}}, "values": {"surface_energy_J_per_m2": 0.25, "ionisation_energy_eV": 5.35, "electron_affinity_eV": 4.36, "ionisation_energy_hse06_eV": 5.58, "electron_affinity_hse06_eV": 4.17, "gap_at_face_eV": 0.99, "tensile_surface_stress_averaged_over_directions_N_per_m": 0.0, "outer_atoms_move_out_from_slab_middle_A": {"Bi": -0.11}}, "ground_state": {"method": "r²SCAN+rVV10", "program": "dft", "energy_above_hull_meV_per_atom": 59, "magnetic_order": "none"}, "notes_on_the_results": {"notes": ["The values leave out spin–orbit coupling, which takes the crystal's gap from 0.99 to 0.90 eV, and can move both band edges.", "The remaining notes are on the crystal's structure and ground state.", "Spin–orbit coupling narrows the gap in r²SCAN+rVV10 little, if at all. In our tests on such compounds of Pb, Bi or Po, that gap was typically 20 to 30% narrower than HSE06's, which may itself be too wide."]}, "run_times": {"this_property": ["The learned potential PET-OMat, first guess at the structure, which DFT may not use (20 atoms): 12 s on 4 vCPUs (AMD EPYC).", "The learned potential PET-OMat, screening and relaxations of candidate slabs, 3 runs (at most 128 atoms): from 3.4 min (1 face) to 10 min (13 faces) on 16 vCPUs (AMD EPYC), summing to 18 min.", "r²SCAN+rVV10 single point, 11 runs: from 11 s (20 atoms, 96 k-points) to 42 s (60 atoms, 24 k-points, cell with vacuum) on 16 vCPUs (AMD EPYC), summing to 3.7 min.", "r²SCAN+rVV10 single point, 3 runs (20 atoms): from 14 s (30 k-points) to 21 s (10 k-points, cell with vacuum) on 4 vCPUs (AMD EPYC), summing to 53 s.", "r²SCAN+rVV10 relaxation in a fixed cell, 6 runs (cell with vacuum): from 25 s (20 atoms, 10 k-points, 8 steps) to 58 s (40 atoms, 12 k-points, 10 steps) on 16 vCPUs (AMD EPYC), summing to 4.1 min.", "r²SCAN+rVV10 single point with band energies, 3 runs (cell with vacuum): from 50 s (40 atoms, 24 k-points, bands at 21 k-points) to 74 s (60 atoms, 24 k-points, bands at 21 k-points) on 16 vCPUs (AMD EPYC), summing to 3.0 min.", "r²SCAN+rVV10 single point with band energies, 2 runs (20 atoms, bands at 1 k-point): 12 s (18 k-points) and 16 s (32 k-points) on 4 vCPUs (AMD EPYC).", "HSE06 single point with band energies (20 atoms, 32 k-points, bands at 2 k-points): 33 s on 32 vCPUs (AMD EPYC).", "HSE06 single point, 3 runs (cell with vacuum): from 39 s (20 atoms, 10 k-points) to 2.2 min (40 atoms, 10 k-points) on 16 vCPUs (AMD EPYC), summing to 4.7 min.", "Together these used 9.3 vCPU-hours.", "These runs were for 3 cuts of its faces together."]}}